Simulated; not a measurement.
{"material": "amorphous SiO₂/largely crystalline HfO₂ with an oxide layer of 75% Nb and 25% Mo", "family": "dipole layers between amorphous silica and largely crystalline hafnia", "design": {"dopant": "Mo", "codopant": "Nb", "share": 75}, "added_cations_1e14_per_cm2": {"Mo": 1.81, "Nb": 5.44}, "method": "Learned potentials made this structure. NEP89 quenched the two films, and PET-MAD relaxed them, and then, with every mass set to 25 u, melted the middle of the stack at 5000 K, held it at 3200 K for 4.5 ps, cooled it to 1400 K in 9 ps and then to 100 K, and relaxed it. r²SCAN at 500 eV (PAW, Γ point, dipole correction) then relaxed it for up to 12 steps, towards 0.12 eV/Å. Atoms tagged 0 stayed where the potentials put them, and those tagged 2 moved as one body. The undoped stacks' and crystalline oxides' values were calculated beforehand in the DFT code, with the same PAW files. A threshold shift is the vacuum step of a blank, which is the same stack with a layer of HfO₂, less this stack's.", "check_against_measurements": "This method missed its check: for six elements, differences between mean shifts were 0.32 V off, where 0.25 was allowed and predicting no change gives 0.44. That supports a large change's direction, and not its size. The other quantities are unchecked. No measured shift was compared for Mo. No measured shift was compared for Nb.", "limits": "There is no silicon channel, gate metal or fixed charge, and the layer was put at the interface by hand. The potentials have no explicit long-range electrostatics. PET-MAD's energies favour large dipoles more than r²SCAN's do, so it probably exaggerates differences between layers. The slab's free faces can set its gap. The melt's height is fixed by an assumed volume for each oxide, which the added thickness mostly repeats.", "note": "This is one small glass. Its step scatters from glass to glass by 0.6 to 1.2 V, depending on the layer, so only the mean of many is a prediction. A state's shares are as the DFT code divides it among the atoms, and another division would give other shares.", "zero_of_the_shifts": "The blank only adds HfO₂ to HfO₂, which should shift nothing, yet its vacuum step lies 0.26 ± 0.05 V from that of the stack with no layer, for an unknown cause. So the zero of these shifts is unsure by about that much, and those from the blank were mostly more negative than the measured ones. This layer's mean shift is negative from the blank and positive from the stack with no layer, so the calculation doesn't show which way it moves a threshold.", "threshold_shift_of_all_cells_V": {"mean": -0.178, "standard_error": 0.065, "cells": 124, "mean_from_the_stack_with_no_layer": 0.084}, "r2SCAN": {"vacuum_step_hafnia_less_silica_eV": -1.766, "slab_gap_eV": 3.414, "highest_filled_state_shares": {"O": 0.95, "Si": 0.0, "Hf": 0.05, "Nb": 0.0, "Mo": 0.0}, "lowest_empty_state_shares": {"O": 0.39, "Si": 0.0, "Hf": 0.05, "Nb": 0.06, "Mo": 0.51}, "threshold_shift_V": 0.158, "largest_force_left_eV_per_angstrom": 0.64, "dopants": {"Mo": {"effective_coordination_number": 3.85, "oxygen_bond_angstrom": 1.77, "share_of_its_oxygens_on_Si": 0.0, "share_of_its_oxygens_on_Hf": 0.5}, "Nb": {"effective_coordination_number": 4.81, "oxygen_bond_angstrom": 1.934, "share_of_its_oxygens_on_Si": 0.16, "share_of_its_oxygens_on_Hf": 0.52}}, "Si_O_Si_bridges": 46, "oxygens_on_one_Si": 4, "O_O_bonds": 0}, "structure_from_the_learned_potentials": {"cell_angstrom": [10.5, 10.5, 30.0], "elements": "O O O Si O Si O Si O O O Si Si O Si O Si O O Si O O O Si Si O O O Si Si O Si O Si O Si O Si O Si O O Si O Si O O O O Si O O O O O O O O O O Si O Si O Si O O O O O Si O Hf Hf O Hf O O O O O O Hf O Hf Hf O Hf O Hf O O O O O Hf Hf Hf O O Hf O Hf O O O O Hf Hf O O O Hf O O O Hf O O Hf O O O Hf O O O O O O Hf O Hf O O O Hf O O Hf O O Hf O O O O O O Nb Nb O O O O O Mo O Nb O O Mo O O O O Nb O O Nb O O Nb", "tags": "11101001101000111110100100000011100101010110010010110101001111001000111022211212212212111122111211121212112121212212112221222121211121221212122111111111111111111111111111111", "positions_angstrom": [[2.619, 5.582, 9.85], [4.174, 1.43, 11.813], [4.548, 0.085, 9.696], [3.048, 6.274, 8.434], [5.636, 5.585, 9.467], [3.704, 4.766, 5.969], [3.866, 1.414, 7.479], [4.588, 10.47, 11.306], [3.457, 9.502, 11.977], [5.513, 8.206, 5.354], [4.688, 5.726, 13.948], [8.765, 9.824, 6.287], [5.03, 0.634, 8.296], [2.208, 0.648, 5.53], [1.995, 9.227, 11.341], [6.069, 9.945, 11.656], [5.639, 7.108, 8.977], [8.468, 8.634, 11.621], [8.413, 1.654, 9.84], [8.962, 6.721, 6.478], [1.882, 7.711, 10.858], [8.94, 5.704, 7.758], [10.147, 10.12, 5.442], [2.675, 6.388, 11.251], [7.987, 1.631, 8.273], [7.657, 6.452, 5.507], [0.04, 3.918, 8.915], [5.44, 9.821, 7.404], [5.764, 9.775, 5.797], [8.961, 4.293, 8.554], [6.706, 0.238, 13.976], [6.851, 8.532, 11.518], [0.688, 1.522, 8.834], [3.611, 1.467, 5.879], [2.461, 5.691, 5.366], [5.426, 6.222, 12.605], [8.666, 0.412, 7.476], [8.978, 2.01, 11.304], [1.766, 6.825, 7.613], [0.783, 10.425, 9.003], [6.324, 6.992, 7.551], [7.887, 4.323, 9.837], [3.856, 2.841, 11.109], [6.371, 1.542, 8.346], [6.106, 6.777, 5.946], [9.165, 0.56, 12.046], [8.414, 3.063, 7.624], [5.112, 5.533, 5.543], [1.991, 10.178, 10.037], [1.471, 6.856, 6.004], [6.454, 8.012, 10.022], [10.002, 9.786, 9.806], [4.819, 0.511, 5.202], [1.966, 5.735, 12.576], [8.879, 8.308, 6.883], [5.234, 3.275, 10.342], [3.632, 4.993, 7.589], [3.628, 3.132, 5.556], [0.613, 9.425, 12.186], [10.465, 2.662, 11.16], [9.694, 9.661, 11.413], [6.366, 7.54, 12.704], [1.202, 9.896, 5.949], [1.726, 8.403, 5.469], [6.338, 4.5, 10.404], [1.096, 9.805, 7.553], [4.09, 7.516, 8.632], [7.354, 10.024, 5.47], [6.353, 5.063, 11.923], [2.449, 2.896, 10.252], [0.864, 2.808, 9.805], [10.402, 6.494, 5.736], [4.16, 9.442, 24.364], [9.417, 9.437, 24.376], [5.307, 0.689, 24.798], [2.685, 9.412, 20.535], [5.32, 7.086, 17.623], [0.381, 2.437, 22.979], [9.717, 2.704, 14.8], [5.632, 5.941, 22.979], [5.303, 4.192, 24.793], [5.14, 1.291, 17.47], [4.156, 5.938, 24.363], [8.163, 2.437, 22.793], [6.122, 4.148, 19.349], [1.498, 0.689, 23.261], [2.294, 5.52, 18.854], [0.585, 4.164, 19.299], [1.204, 9.592, 15.852], [8.616, 6.066, 20.765], [0.384, 9.438, 22.981], [8.158, 5.94, 22.792], [0.026, 1.148, 17.034], [9.713, 4.34, 20.901], [7.092, 4.143, 21.176], [1.493, 7.688, 23.257], [3.787, 5.794, 17.499], [2.966, 2.262, 20.694], [9.441, 7.856, 20.772], [2.867, 0.694, 24.737], [8.349, 9.456, 20.437], [0.06, 7.683, 24.791], [3.007, 6.118, 20.668], [5.302, 7.689, 24.794], [9.825, 2.59, 19.191], [9.509, 0.628, 20.822], [8.121, 0.689, 24.754], [5.754, 0.946, 19.472], [4.157, 2.438, 24.366], [7.001, 0.797, 21.115], [2.906, 5.935, 22.774], [1.679, 9.791, 18.941], [1.494, 4.187, 23.259], [2.912, 9.45, 22.776], [8.054, 5.593, 16.541], [5.638, 9.442, 22.984], [8.497, 2.475, 20.717], [4.116, 8.004, 20.065], [2.863, 4.19, 24.732], [9.415, 2.434, 24.376], [0.378, 5.936, 22.976], [7.772, 7.958, 18.35], [8.118, 7.689, 24.749], [6.748, 4.189, 23.275], [0.06, 4.186, 24.794], [7.394, 9.924, 16.511], [2.91, 2.436, 22.775], [1.821, 2.444, 19.108], [2.864, 7.691, 24.726], [7.31, 5.809, 19.169], [0.34, 0.772, 19.209], [6.914, 7.55, 21.087], [9.412, 5.935, 24.375], [9.319, 9.989, 18.624], [8.117, 4.188, 24.749], [8.167, 9.446, 22.793], [9.562, 9.864, 16.535], [0.064, 0.686, 24.796], [4.755, 2.82, 20.059], [6.752, 0.69, 23.278], [4.044, 0.453, 20.378], [5.637, 2.439, 22.985], [6.747, 7.69, 23.276], [8.057, 2.651, 12.465], [2.457, 2.0, 16.418], [4.793, 5.695, 19.791], [5.054, 4.114, 17.602], [9.895, 5.895, 18.859], [0.466, 4.066, 17.17], [5.928, 7.558, 19.318], [6.054, 0.332, 15.666], [7.188, 2.436, 19.11], [4.23, 6.66, 11.576], [9.29, 0.077, 14.708], [3.69, 3.749, 12.446], [2.802, 7.482, 16.894], [2.746, 8.767, 15.649], [4.828, 2.143, 14.938], [2.952, 4.705, 13.834], [1.652, 3.535, 14.429], [9.773, 7.801, 16.554], [8.805, 6.683, 17.582], [4.32, 9.766, 15.634], [1.624, 0.708, 21.137], [3.368, 4.641, 15.891], [2.662, 7.884, 14.207], [8.294, 1.559, 14.136], [7.308, 1.968, 15.642], [1.995, 4.234, 21.055], [4.16, 2.689, 16.473], [6.318, 9.497, 19.398], [1.781, 7.629, 21.135], [0.649, 2.707, 16.007]]}, "structure_after_r2SCAN": {"cell_angstrom": [10.5, 10.5, 30.0], "elements": "O O O Si O Si O Si O O O Si Si O Si O Si O O Si O O O Si Si O O O Si Si O Si O Si O Si O Si O Si O O Si O Si O O O O Si O O O O O O O O O O Si O Si O Si O O O O O Si O Hf Hf O Hf O O O O O O Hf O Hf Hf O Hf O Hf O O O O O Hf Hf Hf O O Hf O Hf O O O O Hf Hf O O O Hf O O O Hf O O Hf O O O Hf O O O O O O Hf O Hf O O O Hf O O Hf O O Hf O O O O O O Nb Nb O O O O O Mo O Nb O O Mo O O O O Nb O O Nb O O Nb", "tags": "11101001101000111110100100000011100101010110010010110101001111001000111022211212212212111122111211121212112121212212112221222121211121221212122111111111111111111111111111111", "positions_angstrom": [[2.628, 5.626, 9.882], [4.183, 1.456, 11.815], [4.609, 0.093, 9.715], [3.048, 6.274, 8.434], [5.655, 5.633, 9.505], [3.704, 4.766, 5.969], [3.866, 1.414, 7.479], [4.629, 10.499, 11.321], [3.499, 9.504, 11.92], [5.513, 8.206, 5.354], [4.721, 5.825, 13.944], [8.765, 9.824, 6.287], [5.03, 0.634, 8.296], [2.208, 0.648, 5.53], [2.008, 9.26, 11.339], [6.108, 10.004, 11.759], [5.643, 7.143, 8.978], [8.493, 8.667, 11.558], [8.426, 1.713, 9.839], [8.962, 6.721, 6.478], [1.861, 7.718, 10.971], [8.94, 5.704, 7.758], [10.147, 10.12, 5.442], [2.717, 6.421, 11.296], [7.987, 1.631, 8.273], [7.657, 6.452, 5.507], [0.04, 3.918, 8.915], [5.44, 9.821, 7.404], [5.764, 9.775, 5.797], [8.961, 4.293, 8.554], [6.457, 1.2, 14.087], [6.876, 8.59, 11.503], [0.756, 1.541, 8.791], [3.611, 1.467, 5.879], [2.461, 5.691, 5.366], [5.464, 6.28, 12.586], [8.666, 0.412, 7.476], [9.036, 2.027, 11.301], [1.766, 6.825, 7.613], [0.812, 10.447, 8.987], [6.324, 6.992, 7.551], [7.896, 4.356, 9.836], [3.872, 2.874, 11.108], [6.371, 1.542, 8.346], [6.106, 6.777, 5.946], [9.108, 0.591, 12.024], [8.414, 3.063, 7.624], [5.112, 5.533, 5.543], [2.025, 10.145, 9.992], [1.471, 6.856, 6.004], [6.425, 8.102, 10.01], [10.003, 9.859, 9.766], [4.819, 0.511, 5.202], [2.115, 5.81, 12.689], [8.879, 8.308, 6.883], [5.265, 3.301, 10.362], [3.632, 4.993, 7.589], [3.628, 3.132, 5.556], [0.609, 9.536, 12.123], [10.548, 2.617, 11.145], [9.684, 9.739, 11.366], [6.428, 7.572, 12.68], [1.202, 9.896, 5.949], [1.726, 8.403, 5.469], [6.36, 4.529, 10.412], [1.096, 9.805, 7.553], [4.09, 7.516, 8.632], [7.354, 10.024, 5.47], [6.364, 5.081, 11.943], [2.497, 2.92, 10.199], [0.908, 2.818, 9.774], [10.402, 6.494, 5.736], [3.948, 10.499, 24.634], [9.205, 10.494, 24.646], [5.094, 1.746, 25.068], [2.399, 10.458, 20.778], [4.876, 7.814, 18.032], [0.168, 3.494, 23.249], [9.379, 3.768, 15.052], [5.42, 6.998, 23.249], [5.091, 5.248, 25.063], [4.982, 2.277, 17.707], [3.944, 6.995, 24.633], [7.95, 3.494, 23.063], [5.756, 5.238, 19.689], [1.286, 1.746, 23.531], [2.085, 6.568, 19.067], [0.336, 5.201, 19.518], [0.864, 10.643, 16.16], [8.359, 7.072, 21.02], [0.171, 10.496, 23.251], [7.946, 6.997, 23.062], [-0.328, 2.148, 17.298], [9.503, 5.382, 21.15], [6.894, 5.213, 21.444], [1.28, 8.744, 23.527], [3.296, 6.735, 17.463], [2.702, 3.301, 20.972], [9.157, 8.878, 20.956], [2.654, 1.75, 25.007], [8.059, 10.499, 20.732], [-0.152, 8.74, 25.061], [2.784, 7.163, 20.919], [5.09, 8.746, 25.064], [9.537, 3.65, 19.411], [9.248, 1.676, 21.059], [7.909, 1.746, 25.024], [5.511, 1.985, 19.746], [3.945, 3.495, 24.636], [6.756, 1.854, 21.384], [2.693, 6.992, 23.044], [1.356, 10.819, 19.207], [1.282, 5.244, 23.529], [2.699, 10.507, 23.046], [7.784, 6.513, 16.748], [5.426, 10.499, 23.254], [8.235, 3.549, 20.958], [3.808, 9.065, 20.214], [2.651, 5.247, 25.002], [9.202, 3.491, 24.646], [0.166, 6.993, 23.246], [7.276, 8.932, 18.407], [7.905, 8.746, 25.019], [6.536, 5.246, 23.545], [-0.153, 5.243, 25.064], [7.114, 10.934, 16.639], [2.698, 3.494, 23.045], [1.529, 3.476, 19.412], [2.651, 8.748, 24.996], [7.067, 6.82, 19.413], [0.049, 1.811, 19.458], [6.668, 8.621, 21.337], [9.2, 6.992, 24.645], [8.996, 10.984, 18.876], [7.904, 5.245, 25.019], [7.954, 10.504, 23.063], [9.225, 10.842, 16.83], [-0.148, 1.743, 25.066], [4.536, 3.821, 20.458], [6.54, 1.747, 23.548], [3.752, 1.488, 20.542], [5.425, 3.496, 23.255], [6.535, 8.747, 23.546], [8.189, 2.908, 12.383], [2.166, 2.89, 16.976], [4.684, 6.768, 20.526], [4.483, 5.069, 18.069], [9.591, 6.884, 19.036], [0.345, 5.035, 17.349], [5.624, 8.555, 19.601], [5.801, 1.368, 15.772], [6.891, 3.545, 19.394], [4.277, 6.725, 11.56], [9.059, 1.115, 14.934], [3.636, 3.783, 12.423], [2.523, 8.4, 16.7], [2.415, 9.919, 15.74], [4.27, 3.178, 15.142], [3.078, 4.738, 13.936], [1.561, 3.863, 14.651], [9.413, 8.804, 16.813], [8.425, 7.654, 17.806], [4.011, 10.874, 15.852], [1.376, 1.75, 21.417], [3.127, 5.396, 15.966], [2.27, 9.352, 14.177], [8.085, 2.51, 14.306], [6.898, 3.01, 15.716], [1.76, 5.296, 21.295], [3.816, 3.59, 16.867], [6.073, 10.528, 19.698], [1.557, 8.681, 21.423], [0.367, 3.622, 16.219]]}, "run_times": ["melt and quench of 2 cells with the learned potential PET-MAD, 64 runs (173 atoms): 2,499 to 8,274 s each on 4 vCPUs (AMD EPYC, Intel Xeon).", "r²SCAN relaxation, 127 runs (173 atoms): 129 to 1,338 s each on 16 vCPUs (AMD EPYC, Intel Xeon).", "HSE06 single point, 4 runs (173 atoms): 445 to 1,099 s each on 16 vCPUs (AMD EPYC, Intel Xeon)."]}